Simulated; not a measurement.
{"reaction": "[Mn(C₂H₄NO₂)(H₂O)₄]⁺ ⇌ [Mn(C₂H₄NO₂)(OH)(H₂O)₃] + H⁺", "what": "Loss of a proton from Mn(II) with 1 × glycinate, at a net charge of +1", "ligand": {"name": "glycinate", "as_a_neutral_molecule": "C₂H₅NO₂", "SMILES_without_its_movable_protons,_and_with_its_donors_numbered": "[NH2:1]CC([O-:2])=[O:3]"}, "about": "An equilibrium in water at 25 °C and infinite dilution, of the sort that decides what wet etches, cleans and polishes dissolve and keep in solution. A complex here has one central atom, and is given in its lowest form found, with whatever number of bound waters that has. Ions and ligands are crossed to fill series, so many of these species would really precipitate, polymerise or react further, or form too slowly to be seen, and none of that is considered.", "series": ["Loss of a proton from M(II) with 1 × glycinate, at a net charge of +1", "Loss of a proton from Mn(II) with 1 × L, at a net charge of +1", "Loss of a proton from Mn(II) with n × glycinate, at a net charge of +2 − n", "Loss of a proton from Mn(II) with 1 × glycinate, at a net charge of q"], "method": {"solvent": "There are two models of the water, both inside a continuum. The fuller one gives each solute 12 explicit outer waters, beyond any that are bound to its centre. The other has no outer waters. The continuum has no hydrogen bonds, and hydrates small or highly charged ions too weakly, so without outer waters a reaction that neutralises charge is often too favourable by many powers of ten.", "structures": "The learned potential OrbMol-v2, with a cheap continuum and corrections from DFT, searched the number of bound waters, the donors, the protons' places, the shape and the conformation. The lowest forms were then relaxed in B3LYP-D4 by PySCF, in C-PCM water with SMD's radii, with def2-SVP on H to F, def2-TZVP on heavier atoms (less the main groups' f functions), and diffuse functions on N, chalcogens and halogens. They were ranked by their free energy in ωB97M-V, the main method, less 8 kJ/mol for each bound water, which is our estimate of its gain from outer waters. The lowest was given outer waters, as were any close second and any likely form with one or two more bound waters, which may last only among outer ones. The lowest of those was then taken, by that method and the potential's vibrations, or by DFT's own where those were in doubt. It's used in every method. The model with no outer waters uses the form from which that cluster was begun, which needn't be its own lowest. Except under its clusters, a species is described below as it is with no outer waters.", "outer_waters": "The learned potential searched about 250 arrangements of the outer waters on that form, and B3LYP-D4 relaxed the whole of the likeliest cluster in which the solute keeps its protons and ligands. Its vibrations are from one-sided differences of DFT's forces, less the potential's estimate of their anharmonic error. A solute X has the chemical potential of X(H₂O)₁₂, less that of (H₂O)₁₂ at a twelfth of the liquid's concentration. One minimum so stands for the liquid's many arrangements. Bound waters may come off as it relaxes, which leaves more than 12 outer ones, and those further ones are subtracted at water's own chemical potential. The solute's conformation isn't searched again among the waters, so it may keep an inner hydrogen bond that they would really open. A free ligand, or an ion with only water's ligands, usually has the mean of two or three independent searches. Any CCSD(T) value with outer waters is ωB97M-V's, plus what CCSD(T) changes in the reaction without them, in which each proton is for this counted as H₃O⁺ less H₂O. There is none if a species has another form among the waters.", "free_energies": "All methods share the terms for nuclear motion: a rigid rotor with B3LYP-D4's unscaled harmonic vibrations, from differences of its forces, with Grimme's free-rotor entropy for modes under about 100 cm⁻¹. Small imaginary wavenumbers, which waters' nearly free turns often give, count as real. The terms include the spin's multiplicity and the symmetry number, which for a complex and its clusters is that of its donors on the nearest ideal polyhedron, halved if it's chiral and its ligand isn't. A linear complex has the whole molecule's, if that is larger. Other forms, conformers and orbital degeneracy aren't counted. Solutes are at 1 mol/L, and water is the pure liquid.", "energies": "Final energies are single points by PySCF, in the def2-TZVPD basis with density fitting, in SMD's continuum of water at 25 °C, with SMD18's radii for Br and I and at least 2 Å for each metal. Elements past Kr have def2's scalar-relativistic core potentials, and there is no other relativity, no spin–orbit coupling and no counterpoise correction. The second continuum is C-PCM, with 1.2 times the van der Waals radii (1.32 Å for H, and at least 2.4 Å for metals) and no surface tensions. The values in a vacuum are on the same structures. There most ions with two or more negative charges don't bind their last electrons, which only the basis holds in. Open shells are unrestricted. Several fillings of the centre's open shell were tried where its levels lie close.", "water": "With outer waters, a water molecule's chemical potential is the step from (H₂O)₁₂ to (H₂O)₁₃, by the means of about 16 searches of each. Without them, it's that of one molecule in the continuum, at 55.34 mol/L.", "protons": "With outer waters, the proton's chemical potential is calculated, as the step from (H₂O)₁₂ to H⁺(H₂O)₁₂. Without them it isn't calculated: its hydration free energy is −1112.5 kJ/mol, which Tissandier and colleagues derived from measurements (as given by Kelly, Cramer and Truhlar, J. Phys. Chem. B 111, 408).", "properties": "Charges, spins and Wiberg's bond orders are of ωB97M-V's orbitals in SMD, in intrinsic atomic orbitals that are built on the free atoms' Hartree–Fock orbitals. The frontier levels are that calculation's too, where the lowest empty one is often a diffuse state, and the dipole is about the centre of mass.", "tests": "Of 464 species that were searched again with twice the starts, 13 came out over 14 kJ/mol lower with outer waters, which is 2.5 powers of ten in a constant, and 13 as much higher. The largest fall was 25 kJ/mol. Of 925 searches of outer waters on ions that had several, 1 ended over 25 kJ/mol above their middle one, or the lower of two. Such a stray is left out, but wouldn't be noticed in a complex with a ligand, which nearly always has only one. In 189 reactions with no outer waters, ωB97M-V/def2-QZVPPD was 2.9 kJ/mol from the main method on average (4.2% of their free energies' mean size). In 189 reactions with no outer waters, ωB97M-V by Psi4 was 0.9 kJ/mol from the main method on average (1.3% of their free energies' mean size).", "runs": "The runs below include those on rival forms, whose warnings needn't apply to the forms that are used."}, "results": [{"model": "with 12 outer waters", "equation": "[Mn(C₂H₄NO₂)(H₂O)₄]⁺ ⇌ [Mn(C₂H₄NO₂)(OH)(H₂O)₃] + H⁺", "known_error": "Against 183 pKa values of complexes and oxoacids that were measured, or follow from measured constants, ωB97M-V's values with 12 outer waters were 1.6 powers of ten off on average (26% of their mean size), with a mean error of −0.3. The other methods' average misses were: PBE0-D3(BJ) 2.2, r²SCAN-D4 2.6, CCSD(T) 2.1 (on 81). Between like-charged cases that differ only in the ion or the ligand, the 1548 changes were off by 55% of their measured mean size, and 90% of the 1221 of a power of ten or more had the right sign. Within one oxidation state, the 563 changes were off by 80% of their measured mean size, and 85% of the 362 of a power of ten or more had the right sign. The check of ωB97M-V, whose marks were 2 powers of ten, 50% and 85%, was missed. For the 50 with this case's charges, the mean error was −0.1, with a standard deviation of 2.5. For the 6 with this ion, the mean error was −0.4, with a standard deviation of 2.2. Too few have this ligand to give an error for those.", "scatter": "Independent searches of one solute's outer waters scatter by about 6 kJ/mol, which here is a standard deviation of about 1.4 in the value.", "pKa": {"ωB97M-V": 9.6, "PBE0-D3(BJ)": 8.0, "r²SCAN-D4": 7.1}, "agreement": "The 3 methods agree in sign, and span 2.5, or 26% of ωB97M-V's value. They share the structures and the model of the water, whose errors aren't in that spread."}, {"model": "with no outer waters", "equation": "[Mn(C₂H₄NO₂)(H₂O)₄]⁺ ⇌ [Mn(C₂H₄NO₂)(OH)(H₂O)₃] + H⁺", "known_error": "Against 184 pKa values of complexes and oxoacids that were measured, or follow from measured constants, ωB97M-V's values with no outer waters were 3.7 powers of ten off on average (61% of their mean size), with a mean error of −1.6. The other methods' average misses were: PBE0-D3(BJ) 3.7, r²SCAN-D4 3.6, LC-ωPBE-D3(BJ) 3.8, CCSD(T) 4.3 (on 98). Between like-charged cases that differ only in the ion or the ligand, the 1583 changes were off by 91% of their measured mean size, and 87% of the 1256 of a power of ten or more had the right sign. Within one oxidation state, the 564 changes were off by 118% of their measured mean size, and 85% of the 363 of a power of ten or more had the right sign. The check of ωB97M-V, whose marks were 2 powers of ten, 50% and 85%, was missed. For the 50 with this case's charges, the mean error was −2.6, with a standard deviation of 3.1. For the 6 with this ion, the mean error was −0.8, with a standard deviation of 2.0. Too few have this ligand to give an error for those.", "pKa": {"ωB97M-V": 10.6, "PBE0-D3(BJ)": 13.5, "r²SCAN-D4": 11.8, "LC-ωPBE-D3(BJ)": 13.6}, "agreement": "The 4 methods agree in sign, and span 3.0, or 28% of ωB97M-V's value. They share the structures and the model of the water, whose errors aren't in that spread.", "in_another_continuum": {"ωB97M-V in C-PCM": 11.3}}], "free_energy's_parts_kJ_per_mol": {"ωB97M-V energy in a vacuum": 1029.9, "ωB97M-V SMD solvation": 197.4, "the protons' cited hydration": -1112.5, "B3LYP-D4 nuclear motion, with spin and symmetry": -54.1, "total with no outer waters": 60.7, "ωB97M-V change to the model with outer waters": -6.1, "total with 12 outer waters": 54.6}, "species": [{"species": "[Mn(C₂H₄NO₂)(H₂O)₄]⁺", "spin": "sextet", "spins_tried": ["sextet"], "ωB97M-V_⟨S²⟩": 8.752, "coordination_number": 6, "shape": "octahedral", "opposite_each_other": ["H₂O and H₂O", "H₂O and amine N of C₂H₄NO₂", "H₂O and carboxyl O of C₂H₄NO₂"], "bonds_to_the_centre": [{"donor": "carboxyl O of C₂H₄NO₂", "B3LYP-D4_lengths_Å": [2.137], "ωB97M-V_bond_orders": [0.2]}, {"donor": "amine N of C₂H₄NO₂", "B3LYP-D4_lengths_Å": [2.246], "ωB97M-V_bond_orders": [0.18]}, {"donor": "H₂O", "B3LYP-D4_lengths_Å": [2.23, 2.232, 2.249, 2.251], "ωB97M-V_bond_orders": [0.15, 0.14, 0.14, 0.14]}], "ωB97M-V_charges_e": {"Mn": 1.45, "C₂H₄NO₂": -0.77, "H₂O, on average": 0.08}, "ωB97M-V_spin_on_the_centre": 4.8, "most_positive_proton": {"on": "O", "ωB97M-V_charge_e": 0.433, "B3LYP-D4_bond_length_Å": 0.971}, "ωB97M-V_levels_eV": {"highest filled": -8.918, "lowest empty": 0.43}, "ωB97M-V_dipole_D": 21.49, "ωB97M-V_SMD_solvation_energy_kJ_per_mol": -434.5, "B3LYP-D4_zero_point_energy_kJ_per_mol": 432.9, "symmetry_number": 1, "searched": {"relaxations by the learned potential": 528, "constitutions ranked by DFT": 85, "forms that DFT began to relax": 12}, "other_forms": [{"form": "[Mn(C₂H₄NO₂)(H₂O)₅]⁺", "spin": "sextet", "shape": "capped trigonal prismatic", "donors": {"amine N of C₂H₄NO₂": 1, "carboxyl O of C₂H₄NO₂": 1, "H₂O": 5}, "free_energy_above_it_with_no_outer_waters_kJ_per_mol": {"ωB97M-V": 18.6, "PBE0-D3(BJ)": 22.6, "r²SCAN-D4": 16.9, "LC-ωPBE-D3(BJ)": 24.8}}, {"form": "[Mn(C₂H₄NO₂)(H₂O)₃]⁺", "spin": "sextet", "shape": "trigonal bipyramidal", "donors": {"amine N of C₂H₄NO₂": 1, "carboxyl O of C₂H₄NO₂": 1, "H₂O": 3}, "free_energy_above_it_with_no_outer_waters_kJ_per_mol": {"ωB97M-V": 12.6, "PBE0-D3(BJ)": 8.1, "r²SCAN-D4": 12.3, "LC-ωPBE-D3(BJ)": 7.0}}], "B3LYP-D4_harmonic_wavenumbers_cm⁻¹": "37 47 54 62 82 84 91 94 97 107 116 118 127 164 204 215 242 272 279 285 308 324 330 334 390 465 471 477 481 497 538 584 712 905 929 1036 1077 1159 1312 1354 1399 1436 1573 1577 1578 1579 1588 1612 3061 3116 3488 3558 3754 3756 3756 3757 3828 3832 3833 3834", "B3LYP-D4_atoms_Å": "Mn 0.000 0.000 0.000; N 1.840 -1.288 -0.044; C 2.597 -0.972 -1.266; C 1.704 -0.433 -2.392; O 2.161 -0.421 -3.552; O 0.549 0.009 -2.065; H 1.530 -2.262 -0.063; H 2.441 -1.199 0.778; H 3.169 -1.832 -1.646; H 3.321 -0.174 -1.040; O 1.205 1.854 0.422; O -0.287 -0.202 2.205; O -1.767 1.342 -0.216; O -1.417 -1.722 -0.293; H 1.306 2.473 -0.319; H -1.729 2.219 0.198; H -1.756 -1.840 -1.194; H -0.050 -1.058 2.597; H -2.198 -1.761 0.283; H 0.936 2.400 1.179; H -2.641 0.985 0.009; H -1.172 0.000 2.550", "forms_compared_with_outer_waters": {"about": "Each is from its own search, and as DFT left it. Their free energies are by ωB97M-V and the learned potential's vibrations, and are unsure by about 10 kJ/mol. ", "forms": [{"form": "[Mn(C₂H₄NO₂)(H₂O)₄]⁺", "spin": "sextet", "shape": "octahedral", "donors": {"amine N of C₂H₄NO₂": 1, "carboxyl O of C₂H₄NO₂": 1, "H₂O": 4}, "free_energy_kJ_per_mol": 0}, {"form": "[Mn(C₂H₄NO₂)(H₂O)₅]⁺", "spin": "sextet", "shape": "pentagonal bipyramidal", "donors": {"amine N of C₂H₄NO₂": 1, "carboxyl O of C₂H₄NO₂": 1, "H₂O": 5}, "free_energy_kJ_per_mol": 14}]}, "its_clusters_with_outer_waters": [{"hydrogen_bonds_given_to_the_outer_waters": 9, "hydrogen_bonds_taken_from_them": 6, "ωB97M-V_charge_on_them_e": 0.22, "B3LYP-D4_bonds_to_the_centre_Å": {"carboxyl O of C₂H₄NO₂": [2.194], "amine N of C₂H₄NO₂": [2.256], "H₂O": [2.231, 2.24, 2.241, 2.253]}, "ωB97M-V_chemical_potential_less_that_with_no_outer_waters_kJ_per_mol": -19.4}], "the_first_cluster's_B3LYP-D4_atoms_Å": "Mn 0.000 0.000 0.000; N 2.122 -0.729 0.243; C 2.861 -0.545 -1.014; C 1.953 -0.523 -2.244; O 2.476 -0.668 -3.368; O 0.703 -0.319 -2.054; H 2.073 -1.722 0.487; H 2.614 -0.270 1.011; H 3.640 -1.308 -1.167; H 3.366 0.433 -0.996; O 0.769 2.105 0.044; O -0.417 0.093 2.212; O -1.981 0.869 -0.584; O -0.919 -2.033 -0.038; H 0.081 2.746 -0.249; H -1.888 1.840 -0.749; H -1.196 -2.258 -0.963; H -0.305 -0.780 2.671; H -1.690 -2.175 0.570; H 0.996 2.338 0.975; H -2.401 0.495 -1.405; H -1.374 0.310 2.304; O -0.791 3.712 -3.618; H -0.737 2.744 -3.832; H -1.508 4.057 -4.171; O 1.039 -0.341 -5.677; H 1.580 -0.473 -4.856; H 1.615 0.149 -6.283; O -0.282 -2.384 3.305; H 0.263 -2.915 2.672; H 0.064 -2.568 4.191; O -0.675 1.034 -4.003; H -0.203 0.665 -4.785; H -0.188 0.612 -3.253; O -3.117 0.440 1.857; H -2.888 0.675 0.925; H -3.758 1.099 2.164; O 1.298 2.183 2.742; H 0.892 2.863 3.300; H 0.662 1.429 2.745; O -1.360 3.485 -0.996; H -1.825 4.255 -0.638; H -1.203 3.666 -1.963; O -2.774 -2.328 1.928; H -3.040 -1.385 1.993; H -2.045 -2.421 2.575; O -1.277 -2.282 -2.708; H -0.491 -1.699 -2.723; H -2.016 -1.651 -2.858; O 0.995 -3.545 1.193; H 0.303 -3.124 0.627; H 0.910 -4.499 1.045; O -2.936 -0.072 -2.921; H -3.828 0.197 -3.242; H -2.270 0.383 -3.489; O -5.464 0.640 -3.794; H -5.573 1.601 -3.867; H -6.144 0.368 -3.157"}, {"species": "[Mn(C₂H₄NO₂)(OH)(H₂O)₃]", "spin": "sextet", "spins_tried": ["sextet"], "ωB97M-V_⟨S²⟩": 8.752, "coordination_number": 6, "shape": "distorted octahedral", "opposite_each_other": ["H₂O and OH", "H₂O and amine N of C₂H₄NO₂", "H₂O and carboxyl O of C₂H₄NO₂"], "bonds_to_the_centre": [{"donor": "carboxyl O of C₂H₄NO₂", "B3LYP-D4_lengths_Å": [2.194], "ωB97M-V_bond_orders": [0.17]}, {"donor": "amine N of C₂H₄NO₂", "B3LYP-D4_lengths_Å": [2.273], "ωB97M-V_bond_orders": [0.17]}, {"donor": "OH", "B3LYP-D4_lengths_Å": [2.038], "ωB97M-V_bond_orders": [0.31]}, {"donor": "H₂O", "B3LYP-D4_lengths_Å": [2.291, 2.296, 2.345], "ωB97M-V_bond_orders": [0.12, 0.12, 0.1]}], "ωB97M-V_charges_e": {"Mn": 1.41, "C₂H₄NO₂": -0.79, "OH": -0.81, "H₂O, on average": 0.07}, "ωB97M-V_spin_on_the_centre": 4.78, "most_positive_proton": {"on": "O", "ωB97M-V_charge_e": 0.428, "B3LYP-D4_bond_length_Å": 0.971}, "ωB97M-V_levels_eV": {"highest filled": -8.323, "lowest empty": 0.579}, "ωB97M-V_dipole_D": 15.73, "ωB97M-V_SMD_solvation_energy_kJ_per_mol": -237.2, "B3LYP-D4_zero_point_energy_kJ_per_mol": 398.4, "symmetry_number": 0.5, "searched": {"relaxations by the learned potential": 176, "constitutions ranked by DFT": 31, "forms that DFT began to relax": 9}, "other_forms": [{"form": "[Mn(C₂H₄NO₂)(OH)(H₂O)₂]", "spin": "sextet", "shape": "trigonal bipyramidal", "donors": {"amine N of C₂H₄NO₂": 1, "carboxyl O of C₂H₄NO₂": 1, "H₂O": 2, "OH": 1}, "free_energy_above_it_with_no_outer_waters_kJ_per_mol": {"ωB97M-V": -2.0, "PBE0-D3(BJ)": -7.0, "r²SCAN-D4": -2.9, "LC-ωPBE-D3(BJ)": -8.0}}, {"form": "[Mn(C₂H₄NO₂)(OH)(H₂O)]", "spin": "sextet", "shape": "tetrahedral", "donors": {"amine N of C₂H₄NO₂": 1, "carboxyl O of C₂H₄NO₂": 1, "OH": 1, "H₂O": 1}, "free_energy_above_it_with_no_outer_waters_kJ_per_mol": {"ωB97M-V": 7.3, "PBE0-D3(BJ)": -3.7, "r²SCAN-D4": 4.4, "LC-ωPBE-D3(BJ)": -6.3}}], "B3LYP-D4_harmonic_wavenumbers_cm⁻¹": "40 48 52 60 66 81 100 105 114 118 123 129 138 151 172 196 224 247 260 307 317 318 374 411 417 440 452 458 524 537 586 709 902 926 1027 1081 1158 1311 1356 1406 1442 1570 1575 1576 1591 1600 3054 3108 3490 3561 3757 3758 3763 3819 3834 3836 3840", "B3LYP-D4_atoms_Å": "Mn 0.000 0.000 0.000; N 1.837 -1.203 0.585; C 1.402 -2.441 1.247; C 0.051 -2.289 1.961; O -0.685 -1.304 1.626; O -0.264 -3.157 2.803; H 2.374 -0.624 1.235; H 2.466 -1.417 -0.190; H 1.257 -3.220 0.481; H 2.142 -2.827 1.965; O -0.634 -0.892 -1.719; O 1.215 1.598 -1.115; O 0.554 1.481 1.731; O -1.923 1.245 0.016; H -0.128 -1.673 -1.980; H 1.237 2.490 -0.733; H 0.949 1.724 -2.040; H 0.304 2.411 1.611; H 0.149 1.221 2.573; H -2.238 1.539 0.886; H -2.686 0.811 -0.397", "forms_compared_with_outer_waters": {"about": "Each is from its own search, and as DFT left it. Their free energies are by ωB97M-V and the learned potential's vibrations, and are unsure by about 10 kJ/mol. ", "forms": [{"form": "[Mn(C₂H₄NO₂)(OH)(H₂O)₃]", "spin": "sextet", "shape": "octahedral", "donors": {"amine N of C₂H₄NO₂": 1, "carboxyl O of C₂H₄NO₂": 1, "OH": 1, "H₂O": 3}, "free_energy_kJ_per_mol": 0}, {"form": "[Mn(C₂H₄NO₂)(OH)(H₂O)₂]", "spin": "sextet", "shape": "trigonal bipyramidal", "donors": {"amine N of C₂H₄NO₂": 1, "carboxyl O of C₂H₄NO₂": 1, "H₂O": 2, "OH": 1}, "free_energy_kJ_per_mol": 14}]}, "its_clusters_with_outer_waters": [{"hydrogen_bonds_given_to_the_outer_waters": 7, "hydrogen_bonds_taken_from_them": 7, "ωB97M-V_charge_on_them_e": -0.17, "B3LYP-D4_bonds_to_the_centre_Å": {"carboxyl O of C₂H₄NO₂": [2.239], "amine N of C₂H₄NO₂": [2.287], "OH": [2.095], "H₂O": [2.208, 2.295, 2.336]}, "ωB97M-V_chemical_potential_less_that_with_no_outer_waters_kJ_per_mol": -32.6}], "the_first_cluster's_B3LYP-D4_atoms_Å": "Mn 0.000 0.000 0.000; N 1.697 -1.340 0.745; C 1.182 -2.507 1.466; C -0.201 -2.259 2.064; O -0.874 -1.281 1.615; O -0.614 -3.055 2.945; H 2.258 -0.756 1.371; H 2.317 -1.633 -0.011; H 1.061 -3.348 0.765; H 1.855 -2.852 2.267; O -0.704 -1.116 -1.627; O 1.547 1.102 -1.126; O 0.235 1.529 1.750; O -1.884 1.286 -0.261; H -0.349 -2.012 -1.698; H 2.171 1.668 -0.608; H 1.268 1.628 -1.913; H 0.404 2.446 1.417; H -0.644 1.584 2.185; H -2.248 1.506 0.627; H -2.558 0.725 -0.727; O -0.957 3.647 -1.369; H -0.426 3.325 -2.131; H -1.369 2.825 -1.011; O 0.733 4.008 0.698; H 0.489 4.801 1.199; H 0.123 3.972 -0.090; O -3.302 -0.568 -1.615; H -2.377 -0.950 -1.633; H -3.804 -1.080 -0.941; O -2.860 -2.740 4.462; H -2.567 -2.424 5.330; H -2.029 -2.855 3.935; O 3.164 2.674 0.445; H 3.158 2.112 1.252; H 2.415 3.294 0.580; O -4.802 -1.813 0.387; H -4.735 -2.779 0.407; H -4.322 -1.506 1.198; O -2.466 1.702 2.413; H -2.989 2.406 2.822; H -2.923 0.848 2.615; O 2.748 0.937 2.625; H 1.786 1.128 2.520; H 2.969 1.193 3.533; O -0.723 0.092 -3.932; H -0.713 -0.403 -3.042; H -1.661 0.200 -4.152; O 0.530 2.369 -3.331; H 1.087 2.669 -4.064; H 0.045 1.556 -3.652; O -3.360 -0.850 2.497; H -3.397 -1.409 3.306; H -2.447 -1.046 2.146; O 0.842 -5.221 3.788; H 0.322 -4.439 3.476; H 0.202 -5.763 4.273"}], "run_times": ["a search by a learned potential (OrbMol-v2, with a cheap continuum), with single points by B3LYP-D4 in C-PCM water in PySCF, 2 runs (3 to 25 atoms): 18 to 440 s each on 8 vCPUs (AMD EPYC, Intel Xeon).", "relaxation of the likeliest forms by B3LYP-D4 in C-PCM water, in PySCF, 3 runs (24 to 28 atoms): 573 to 1,211 s each on 16 vCPUs (AMD EPYC).", "a search by a learned potential (OrbMol-v2, with a cheap continuum), with single points and forces by B3LYP-D4 in C-PCM water in PySCF, 3 runs (24 to 28 atoms): 947 to 1,418 s each on 8 vCPUs (AMD EPYC).", "relaxation of the likeliest forms by B3LYP-D4 in C-PCM water, in PySCF (3 atoms): 17 s on 4 vCPUs (AMD EPYC).", "vibrations by B3LYP-D4 in C-PCM water, in PySCF (3 atoms): 5 s on 4 vCPUs (AMD EPYC).", "def2-TZVPD single points in PySCF, in four functionals in SMD water, and in ωB97M-V also in C-PCM and a vacuum, 11 runs (3 to 25 atoms): 11 to 1,350 s each on 4 vCPUs (AMD EPYC).", "def2-TZVPD single points in PySCF, in four functionals in SMD water, and in ωB97M-V also in C-PCM and a vacuum (28 atoms): 824 s on 8 vCPUs (Intel Xeon).", "vibrations by B3LYP-D4 in C-PCM water, in PySCF, 6 runs (15 to 25 atoms): 213 to 879 s each on 16 vCPUs (AMD EPYC, Intel Xeon).", "a search of outer waters by a learned potential (OrbMol-v2, with a cheap continuum), 4 runs (54 to 61 atoms): 1,060 to 1,470 s each on 32 vCPUs (AMD EPYC).", "relaxation with outer waters by B3LYP-D4 in C-PCM water, in PySCF, 3 runs (57 to 61 atoms): 786 to 1,193 s each on 32 vCPUs (AMD EPYC, Intel Xeon).", "def2-TZVPD single points in PySCF, in three functionals in SMD water, 4 runs (54 to 61 atoms): 842 to 1,128 s each on 32 vCPUs (AMD EPYC).", "vibrations with outer waters by B3LYP-D4 in C-PCM water, in PySCF, 8 runs (57 to 58 atoms): 1,648 to 2,820 s each on 32 vCPUs (AMD EPYC, Intel Xeon).", "relaxation with outer waters by B3LYP-D4 in C-PCM water, in PySCF (54 atoms): 1,215 s on 16 vCPUs (Intel Xeon)."]}